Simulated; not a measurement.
{"formula": "Cs2CoO3", "space_group": "Cmce", "property": "surface energy and band edges", "of": {"face": "(0 2 1)", "termination": "Cs, with O (out of CoO) at 0.58 Å, Cs at 1.27 Å, O at 1.79 Å, Co (out of CoO) at 2.31 Å, O at 2.69 Å and 2 O at 3.03 Å beneath it as cut"}, "method": {"name": "r²SCAN+U (U = 2.3 eV on Co) on a slab, with HSE06 for the band edges that are marked so", "program": "dft", "known_error": "Magnets with a gap are untested, and on ten faces of other crystals ionisation energies were on average 0.8 eV too low in r²SCAN and 0.4 eV off in HSE06, and up to 1.7 and 1.1 too low. No slab in those tests had a U."}, "notes": ["The slab was started in the crystal's magnetic order, and no other was tried at the face.", "The band edges are the crystal's own, and leave out the face's states in the gap.", "The moments are sizes, for each element's outermost atoms, however deep those lie. Each is within a sphere whose radius is about 0.4 of its atom's shortest bond, so a change in that bond at the face changes the value by that alone.", "The cut isn't flat, but goes round some atoms.", "The cut breaks 15.4 Cs–O (3.03 to 3.32 Å) bonds per nm², for the two new faces together.", "With a U, the d or f electrons at a face may have several states, and no other was sought.", "The slab is bare and stoichiometric. A learned potential (PET-OMat) chose its cut and starting positions, from which r²SCAN+U relaxed it, with its middle held. A reconstruction may have been missed.", "The remaining notes are on the crystal's structure and ground state.", "In our tests on oxides, the gap in r²SCAN with a U missed measured ones by 0.5 eV on average, and was about as often too wide as too narrow.", "r²SCAN+U can choose the wrong magnetic order, or give one to a crystal that really has none."], "structure": {"cell": {"a": 5.995, "b": 12.58, "c": 13.794}, "sites": [["Cs", "8f", 0, 0.0562, 0.1395], ["Cs", "8f", 0, 0.1377, 0.574], ["Co", "8f", 0, 0.2396, 0.3239], ["O", "8e", 0.25, 0.2659, 0.25], ["O", "8f", 0, 0.1044, 0.3563], ["O", "8f", 0, 0.1767, 0.9252]], "relaxed_in": "r²SCAN+U (U = 2.3 eV on Co)", "starting_structure": "a calculated one from the Materials Project", "slab": {"atoms": 144, "thickness_A": 17.2, "surface_cell": {"a": 5.99, "b": 30.32, "gamma": 90.0}}}, "values": {"surface_energy_J_per_m2": 0.25, "ionisation_energy_eV": 3.45, "electron_affinity_eV": 1.64, "ionisation_energy_hse06_eV": 4.22, "electron_affinity_hse06_eV": 1.17, "gap_at_face_eV": 1.66, "filled_surface_states_above_valence_top_eV": 0.15, "tensile_surface_stress_averaged_over_directions_N_per_m": 0.4, "outer_atoms_move_out_from_slab_middle_A": {"Cs": -0.08}, "moment_within_spheres_of_topmost_atoms_μB": {"O": 0.5, "Co": 2.82}, "their_moment_within_spheres_in_the_crystal_μB": {"O": 0.48, "Co": 2.84}}, "ground_state": {"method": "r²SCAN+U", "program": "dft", "energy_above_hull_meV_per_atom": 0, "magnetic_order": "antiferromagnetic"}, "run_times": {"this_property": ["The learned potential PET-OMat, first guess at the structure, which DFT may not use (48 atoms): 12 s on 4 vCPUs (Intel Xeon).", "The learned potential PET-OMat, screening and relaxations of candidate slabs, 4 runs: from 2.1 min (at most 96 atoms, 1 face) to 12 min (at most 200 atoms, 8 faces) on 16 vCPUs, summing to 22 min.", "r²SCAN+U relaxation in a fixed cell (48 atoms, 6 k-points, spin-polarised, cell with vacuum, 4 steps): 82 s on 16 vCPUs (AMD EPYC).", "r²SCAN+U relaxation in a fixed cell (48 atoms, 6 k-points, spin-polarised, cell with vacuum, 5 steps): 5 s on one H100 GPU.", "r²SCAN+U single point, 3 runs (48 atoms, spin-polarised): from 47 s (20 k-points) to 2.2 min (8 k-points, cell with vacuum) on 4 vCPUs (Intel Xeon 6975P-C), summing to 4.6 min.", "r²SCAN+U single point, 2 runs (48 atoms, 16 k-points, spin-polarised): 22 to 27 s each on 16 vCPUs (AMD EPYC).", "r²SCAN+U relaxation in a fixed cell, 6 runs (spin-polarised, cell with vacuum): from 1.7 min (48 atoms, 6 k-points, 7 steps) to 7.0 min (144 atoms, 3 k-points, 5 steps) on 16 vCPUs, summing to 25 min.", "r²SCAN+U single point, 10 runs (spin-polarised, cell with vacuum): from 33 s (48 atoms, 3 k-points) to 5.0 min (144 atoms, 4 k-points) on 16 vCPUs, summing to 26 min.", "r²SCAN+U single point with band energies, 5 runs (spin-polarised): from 37 s (48 atoms, 8 k-points, bands at 1 k-point) to 17 min (96 atoms, 8 k-points, bands at 22 k-points, cell with vacuum) on 16 vCPUs (Intel Xeon), summing to 50 min.", "HSE06 single point with band energies (48 atoms, 6 k-points, bands at 2 k-points, spin-polarised): 2.3 min on 32 vCPUs (Intel Xeon).", "HSE06 single point, 4 runs (3 k-points, spin-polarised, cell with vacuum): from 4.0 min (48 atoms) to 26 min (96 atoms) on 16 vCPUs (Intel Xeon), summing to 40 min.", "Together these used 45 vCPU-hours and 5 s of an H100.", "These runs were for 4 cuts of its faces together."]}}